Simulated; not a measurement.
{"formula": "ZrRhPd2", "space_group": "P4/mmm", "property": "electric field gradients and quadrupole couplings", "method": {"name": "r²SCAN", "program": "our DFT code", "known_error": "In our tests on 74 crystals, 83 quadrupole couplings of various elements lay typically 10% from the measured ones, and within 25% four times in five, though small ones can be far off."}, "notes": ["The gradients are for atoms at rest. Vzz is the tensor's principal value of largest size. A coupling is the size of eQVzz/h, for the isotope's tabulated quadrupole moment Q (Stone, IAEA, INDC(NDS)-0833, 2021).", "The gradient at Pd is what is left of large parts that cancel. In our repeats of gradients over 0.3 × 10²¹ V/m² that passed our other checks, our DFT code's and VASP's sizes differed by over a quarter at 3 of 36 sites of Pd and 12 of 55 of Pt."], "caution": "Some of these results are doubtful; see the notes after them.", "structure": {"cell": {"a": 3.934, "c": 4.058}, "sites": [["Zr", "1a", 0, 0, 0], ["Rh", "1c", 0.5, 0.5, 0], ["Pd", "2e", 0, 0.5, 0.5]], "relaxed_in": "r²SCAN", "starting_structure": "a calculated one from the Alexandria database"}, "values": {"sites": {"Zr": {"Vzz_1e21_V_per_m2": 0.74, "asymmetry": 0.0, "isotope": "91Zr", "quadrupole_coupling_size_MHz": 3.16, "highest_NQR_line_MHz": 0.947}, "Rh": {"Vzz_1e21_V_per_m2": -5.85, "asymmetry": 0.0}, "Pd": {"Vzz_1e21_V_per_m2": -7.03, "asymmetry": 0.15, "Vzz_axis": "at right angles to c", "isotope": "105Pd", "quadrupole_coupling_size_MHz": 112, "highest_NQR_line_MHz": 33.5}}}, "ground_state": {"method": "r²SCAN", "program": "our DFT code", "energy_above_hull_meV_per_atom": 28, "magnetic_order": "none"}, "notes_on_the_results": {"notes": ["Among the atoms of Pd, Vzz lies along 2 different directions.", "By Löwdin's projections, Pd's d orbitals hold 9.26 electrons, and dxy + dx²−y² − (dxz + dyz)/2 − dz² is −0.02, with z along the axis of Vzz. These counts move charge from anions to cations, so they compare only between sites with like neighbours, and to about 0.03 electron. A positive imbalance makes Vzz more positive, but uneven p orbitals, which aren't counted, often outweigh it.", "At Zr and Rh, a coarser mesh of k-points may change the gradient by up to a quarter, or by 0.04 × 10²¹ V/m² where it is small."]}, "run_times": {"this_property": ["Our DFT code, r²SCAN single point with electric field gradients (4 atoms, 15,200 k-points): 19 s on 16 vCPUs (AMD EPYC).", "Our DFT code, r²SCAN single point with electric field gradients (4 atoms, 6,300 k-points): 27 s on 4 vCPUs (AMD EPYC).", "Our DFT code, r²SCAN single point (4 atoms, 3,168 k-points): 19 s on 4 vCPUs (AMD EPYC).", "Together these used 8.1 vCPU-minutes."]}}